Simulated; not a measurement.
{"formula": "Sr(OH)2·H2O", "space_group": "Pmc2_1", "property": "refractive index and optical absorption", "method": {"name": "r²SCAN+rVV10 by independent particles, moved to HSE06's gap, without excitons, local fields, phonons or spin–orbit coupling", "program": "dft", "known_error": "In our tests on 54 crystals with direct gaps over 1.2 eV, it missed the refractive index measured below the gap by 3% on average, while Abbe numbers were about a quarter too high, and absorption near the edge was often only half the measured."}, "notes": ["Local fields would lower the index and the absorption most for light polarised perpendicular to its layers. In our tests on four layered semiconductors, that index less the one within the layers was 0.2 to 0.6 too high, so a large birefringence may be half the real one, and a small one many times too small or of the wrong sign.", "The onsets share the error of HSE06's gap. In our tests on 19 crystals other than halides to which it gave over 6 eV, HSE06 missed the measured gap, mostly an edge of absorption, by 0.65 eV on average, and was usually too narrow.", "The remaining notes are on the crystal's structure and ground state.", "The gap in r²SCAN+rVV10 is typically 20 to 30% too narrow, by our tests."], "caution": "The crystal's structure or ground state is in some doubt; see the notes after the results.", "values": {"refractive_index_at_long_wavelengths": 1.59, "electronic_permittivity": 2.53, "refractive_index_at_589_nm": 1.6, "refractive_index_at_589_nm_by_polarisation": {"along a": 1.61, "along b": 1.61, "along c": 1.59}, "birefringence_at_long_wavelengths": 0.026, "birefringence_at_589_nm": 0.028, "abbe_number": 71, "onset_of_direct_absorption_at_1_per_μm_eV": 6.46, "onset_above_band_gap_eV": 0.13, "onset_of_direct_absorption_at_10_per_μm_eV": 7.71, "direct_absorption_at_589_nm_per_μm": 0, "efficiency_of_an_ideal_solar_cell_0.5_μm_thick_by_direct_absorption_percent": 0.0}, "structure": {"cell": {"a": 3.646, "b": 6.117, "c": 6.578}, "sites": [["Sr", "2a", 0, 0.1317, 0], ["O", "2a", 0, 0.2837, 0.3767], ["O", "2b", 0.5, 0.0632, 0.7162], ["O", "2b", 0.5, 0.4425, 0.011], ["H", "2b", 0.5, 0.2029, 0.648], ["H", "2b", 0.5, 0.4696, 0.1556], ["H", "4c", 0.2091, 0.3766, 0.4245]], "relaxed_in": "r²SCAN+rVV10", "starting_structure": "a calculated one from the Materials Project"}, "ground_state": {"method": "r²SCAN+rVV10", "program": "dft", "energy_above_hull_meV_per_atom": 0, "magnetic_order": "none"}, "notes_on_the_results": {"notes": ["Every transition is moved up by 1.32 eV, which makes the least direct gap 6.36 eV, as in HSE06. The band gap in HSE06 is 6.33 eV, and without phonons nothing is absorbed between the two.", "The transition across r²SCAN+rVV10's least direct gap, at Γ, is weak: its Kane energy 2|p|²/m is 0.60 eV, as a mean over polarisations (0.00 along a, 0.00 along b and 1.8 along c). The first transition at that point whose mean Kane energy is 1 eV or more lies 0.08 eV higher.", "Some polarisation reaches 1 per μm at 6.40 eV, and at 6.72 eV all of them do, a spread of 0.31 eV. By axis, it is first reached at 6.45 eV along a, 6.72 eV along b and 6.40 eV along c.", "Up to 13 eV, the mean ε₂, smoothed by 0.1 eV, has peaks of 3.1 at 10.8 eV and 3.2 at 12.3 eV.", "The remaining notes are on the crystal's structure and ground state.", "The crystal's relaxation began in space group P2_1 with 16 atoms in the primitive cell, and ended within 0.03 Å of the higher symmetry of space group Pmc2_1.", "Learned potentials relaxed some other structures of this formula and put them higher, and DFT didn't calculate them, so one may still be lower."]}, "run_times": {"this_property": ["HSE06 single point with band energies (16 atoms, 45 k-points, bands at 7 k-points): 11 s on 16 vCPUs (Intel Xeon).", "r²SCAN+rVV10 single point with independent-particle optics (16 atoms, 120 k-points, 30-point k-mesh for the optics, 80 bands, k·p interpolation between the k-points): 71 s on 4 vCPUs (Intel Xeon).", "r²SCAN+rVV10 single point with independent-particle optics (16 atoms, 120 k-points, 1 k-point for the optics, 36 empty bands): 42 s on 4 vCPUs (Intel Xeon).", "Together these used 10 vCPU-minutes."]}}